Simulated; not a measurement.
{"formula": "EuYSi4N7", "space_group": "P6_3mc", "property": "spontaneous polarisation and its reversal", "method": {"name": "r²SCAN, with a search for a non-polar structure from which the Berry phase could be followed, at 0 K", "program": "The DFT code, with our own scripts for that search", "known_error": "The error of these figures isn't known, since our tests against measurement counted no such run."}, "notes": ["Of three far references that were found, DFT was given only the two that a learned potential, PET-OMat, chose after relaxing each itself. No value here is the potential's.", "References were sought only in the crystal's primitive cell. An antipolar order that needs a larger cell wasn't tried, and could lie far lower, even below the crystal.", "The search can miss a real ferroelectric, as in our tests it did NaNO₂, which reverses by turning its groups.", "The remaining notes are on the crystal's structure and ground state.", "r²SCAN can make the volume of a compound of divalent Eu 5% too small.", "r²SCAN puts europium's filled 4f states too high, so the real gap may be much wider than r²SCAN's.", "r²SCAN can choose the wrong magnetic order, or give one to a crystal that really has none."], "caution": "Some of these results are doubtful; see the notes after them.", "values": {"spontaneous_polarisation_μC_per_cm2": null, "switching_barrier_upper_bound_meV_per_atom": null, "polar_well_depth_upper_bound_meV_per_atom": null, "ideal_switching_field_upper_bound_MV_per_cm": null}, "structure": {"cell": {"a": 6.009, "c": 9.809}, "sites": [["Eu", "2b", "1/3", "2/3", 0], ["Y", "2b", "1/3", "2/3", 0.3672], ["Si", "2a", 0, 0, 0.4431], ["Si", "6c", 0.1736, 0.8264, 0.6764], ["N", "2a", 0, 0, 0.2526], ["N", "6c", 0.1527, 0.8473, 0.5037], ["N", "6c", 0.4886, 0.5114, 0.7276]], "relaxed_in": "r²SCAN", "starting_structure": "a calculated one from the Materials Project"}, "ground_state": {"method": "r²SCAN", "program": "dft", "energy_above_hull_meV_per_atom": 6, "magnetic_order": "ferromagnetic", "kind_of_order_is_decided_in_this_method": false}, "notes_on_the_results": {"notes": ["This run failed a check, so its figures are only in these notes, as calculated, and aren't given as values. The non-polar structure that was found is so distant that, without a firm path to it, it says little of the polar well.", "No polarisation or barrier is given. The reference is a non-polar structure halfway to the reversed crystal, but it came out with no gap, or one under 0.15 eV, which in a magnet may be a failing of the calculation. Each atom is taken straight to a nearby place of its kind in the reversed copy, so routes on which a group turns far, and most on which layers slide, aren't tried.", "Relaxed with its symmetry held, the reference has space group C2/c, and came out 1041 meV per atom above the crystal.", "With its own axes and origin, it has a = 5.843 Å, b = 10.417 Å, c = 11.457 Å and beta = 102.98°, with Eu at 4a (0, 0, 0), Y at 4e (0, 0.6203, 0.25), Si at 4b (0, 0.5, 0), Si at 4c (0.25, 0.25, 0), Si at 8f (0.1058, 0.2859, 0.4066), N at 4e (0, 0.9804, 0.25), N at 8f (0.0982, 0.4466, 0.3783), N at 8f (0.1207, 0.2956, 0.5718) and N at 8f (0.1549, 0.2068, 0.1296).", "The reference lies so high that it says little of how firmly the crystal is polar, and no depth is given for the polar well.", "The search found only far references, which take a large shear, or a shift of over 1.2 Å for some atom or 0.56 Å as a root mean square. A real crystal may well not switch by so long a route.", "The remaining notes are on the crystal's structure and ground state.", "The magnetic order is undecided, since the lowest states are too close to rank with confidence.", "The gap depends on the order: in r²SCAN and on the same k-points, another state, with opposed spins and no net moment, has a gap that is 0.07 eV wider."]}, "run_times": {"this_property": ["The learned potential PET-OMat, screening of polarisation-switching paths (26 atoms, 3 paths): 52 s on 4 vCPUs (AMD EPYC).", "r²SCAN relaxation, 4 runs (26 atoms, spin-polarised): from 32 s (162 k-points, 3 steps) to 91 s (60 k-points, 12 steps) on 16 vCPUs (Intel Xeon), summing to 3.9 min.", "r²SCAN single point, 2 runs (26 atoms, spin-polarised): 41 s (7×7×7 k-mesh) and 46 s (300 k-points) on 16 vCPUs (Intel Xeon).", "Together these used 88 vCPU-minutes."]}}